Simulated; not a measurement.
{"formula": "MgZn2MoN4", "space_group": "I-42m", "property": "Raman spectrum", "method": {"name": "harmonic modes at Γ, from force constants, Born charges and Raman tensors by perturbation theory in r²SCAN, with Placzek's formula for a powder's areas at 532 nm and 300 K, off resonance", "program": "The DFT code, with our own scripts for the modes, their symmetries and their areas", "known_error": "In our tests on 40 insulators, half of 110 measured Raman lines were met within 1.4%, and nine in ten within 7%; the line of largest area was the one that is measured strongest in 8 of 10 crystals (whose spectra we took from memory), and no efficiency was set against a measured one."}, "notes": ["Strongest means of largest area. Widths aren't calculated, and a narrow line may stand taller.", "Only a few kinds of bond are examined in naming a mode's motion, so it may also stretch others.", "Polar modes are given at their transverse frequencies, with only the Raman area that is scattered within about 15 cm⁻¹ of those. Their longitudinal and oblique waves scatter at other frequencies, and are left out of the lines, the total and the shares.", "Stability away from Γ wasn't calculated.", "The remaining notes are on the crystal's structure and ground state.", "The gap in r²SCAN is typically 20 to 30% too narrow, by our tests."], "caution": "Some of these results are doubtful; see the notes after them.", "values": {"lines_allowed_by_symmetry": 14, "strongest_line_cm-1": 860, "strongest_line_percent_of_area": 73, "strongest_line_efficiency_1e-9_per_cm_per_sr": 1800, "total_efficiency_1e-9_per_cm_per_sr": 2500, "lines": [{"frequency_cm-1": 155, "symmetry": "B1", "area_percent_of_strongest": "<1", "kinetic_energy_and_motion": "Zn 97%"}, {"frequency_cm-1": 178, "symmetry": "E", "area_percent_of_strongest": 2, "kinetic_energy_and_motion": "Zn 51%, Mo 26%"}, {"frequency_cm-1": 185, "symmetry": "E", "area_percent_of_strongest": "<1", "kinetic_energy_and_motion": "Zn 94%"}, {"frequency_cm-1": 229, "symmetry": "B2", "area_percent_of_strongest": "<1", "kinetic_energy_and_motion": "Mo 46%, Zn 31%"}, {"frequency_cm-1": 264, "symmetry": "B2", "area_percent_of_strongest": 2, "kinetic_energy_and_motion": "Mg 64%, Zn 25%"}, {"frequency_cm-1": 314, "symmetry": "E", "area_percent_of_strongest": 1, "kinetic_energy_and_motion": "Mg 54%, N 23%, Mo 18%"}, {"frequency_cm-1": 452, "symmetry": "E", "area_percent_of_strongest": "<1", "kinetic_energy_and_motion": "N 89%"}, {"frequency_cm-1": 471, "symmetry": "B2", "area_percent_of_strongest": "<1", "kinetic_energy_and_motion": "N 77%, Mg 16%"}, {"frequency_cm-1": 473, "symmetry": "E", "area_percent_of_strongest": "<1", "kinetic_energy_and_motion": "N 73%, Mg 26%"}, {"frequency_cm-1": 530, "symmetry": "A1", "area_percent_of_strongest": 15, "kinetic_energy_and_motion": "N 100%"}, {"frequency_cm-1": 544, "symmetry": "B1", "area_percent_of_strongest": 14, "kinetic_energy_and_motion": "N 97%"}, {"frequency_cm-1": 693, "symmetry": "B2", "area_percent_of_strongest": "<1", "kinetic_energy_and_motion": "N 84%, Mo 16%; stretches Mo–N"}, {"frequency_cm-1": 694, "symmetry": "E", "area_percent_of_strongest": "<1", "kinetic_energy_and_motion": "N 83%, Mo 17%; stretches Mo–N"}, {"frequency_cm-1": 860, "symmetry": "A1", "area_percent_of_strongest": 100, "kinetic_energy_and_motion": "N 100%; stretches Mo–N"}], "optical_modes_by_where_symmetry_allows_them": {"Raman": "2A1 + 2B1", "Raman and infrared": "4B2 + 6E", "neither Raman nor infrared": "A2"}, "mean_electronic_permittivity": 6.45}, "structure": {"cell": {"a": 4.69, "c": 8.945}, "sites": [["Mg", "2a", 0, 0, 0], ["Zn", "4d", 0, 0.5, 0.25], ["Mo", "2b", 0, 0, 0.5], ["N", "8i", 0.23, 0.23, 0.3803]], "relaxed_in": "r²SCAN", "starting_structure": "a calculated one from the Alexandria database"}, "ground_state": {"method": "r²SCAN", "program": "dft", "energy_above_hull_meV_per_atom": 12, "magnetic_order": "none"}, "notes_on_the_results": {"notes": ["In the vibration at 860 cm⁻¹, with the largest move of an atom taken as 0.1 Å, the first-order changes of length include +0.10 Å for Mo–N (1.86 Å long), −0.04 Å for Zn–N (2.03 Å long) and −0.04 Å for Mg–N (2.09 Å long).", "With a least direct gap of only 2.02 eV in r²SCAN, the Raman strengths are rough, and in our test a gap of 1.2 eV gave ZnO the wrong strongest line. They grow fast as a gap narrows, so any error in the gap shows in them, and a laser of 2.33 eV that is near the real gap, or above it, gives other strengths, by resonance."]}, "run_times": {"this_property": ["r²SCAN DFPT Γ-point phonons, permittivity and Born charges with their ground state (8 atoms, 147 k-points, further k-points of its own for the field's response): 23 s on 16 vCPUs (Intel Xeon).", "r²SCAN DFPT Raman tensors and χ⁽²⁾ with their ground state (8 atoms, 5×5×5 k-mesh, further k-points of its own for the field's response): 45 s on 16 vCPUs (Intel Xeon).", "Together these used 18 vCPU-minutes."]}}